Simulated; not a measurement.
{"step": "Ta(CH3)3Cl2* → Ta(CH2)(CH3)2Cl2* + H*", "covered_by": "H*, 24 in the cell, or 17.2 a nm²", "face": "Al₃Ta(110)", "about": "Part of a network of reactions for the thermal atomic layer deposition of Al3Ta on itself. The slab was cut from the crystal at rev-vdW-DF2's lattice (a = 3.846, c = 8.550 Å), and is 8.1 Å thick, with its lowest 57% of atoms held and Al outermost. In rev-vdW-DF2 it had the lowest surface energy of 23 endings of 9 low-index faces that aren't polar, each in its smallest cell, at chemical potentials midway between those of the film's equilibria with its two neighbouring solids. In rev-vdW-DF2's tests of this slab with Cl, CO and an adatom, a finer k-mesh than the energies' moved an energy of adsorption by up to 0.01 eV (0.7%), a wider cell (where the site was the same) by 0.01 eV (0.6%), and more held layers by 0.04 eV (2.3%), where the percentages are of those energies' mean size.", "method": "Plane-wave PAW DFT in our DFT code. rev-vdW-DF2 made the structures and vibrations, from starts that learned potentials proposed, and r²SCAN+rVV10, optB88-vdW and RPBE are single points on those structures. optB88-vdW is close kin to rev-vdW-DF2, so their agreement shows little. RPBE has no dispersion, so it binds large fragments too weakly, to the slab and to each other. A star marks what is adsorbed. Energies are electronic, with no zero-point energy unless they say so. PET-MAD ran with D3 dispersion. The slab is Al66Ta18, with its lowest 48 atoms held, in a cell of 1.40 nm² by 27.5 Å, with a dipole correction. Its k-mesh is 2×2 shifted for structures and 3×3 for energies, which are extrapolated from a Gaussian smearing of 0.2 eV. Each energy had a search for lower electronic states. rev-vdW-DF2's also tested for a magnet, and the other methods have spin only where it found one. In a bond or a structure the slab's atoms are marked (s) and the layer's (l), and z is from the slab's highest atom under the layer alone. Atoms count as bonded within 1.22 times the sum of their covalent radii plus 0.1 Å, and hollows of different stacking aren't told apart. Wavenumbers are with the slab held still, so by the reduced mass the stretch of a bond to one of its atoms is too low, by up to about half where that atom is much the lighter. The layer is held still too, so the stretch of a heavy atom's bond to one of its light atoms can be several times too low. The layer's copies are spectators, and whatever the equation names is added to them. Every structure has that same count, which stay whole on the slab but are arranged anew, and its energy is taken against the layer alone, as its own search arranged it, which needn't be the lowest way. What is added can squeeze the spectators into the rest of a small cell, which can cost more than on a wide face at this coverage. Only a metal atom that is added, bare or in a complex, may bond to spectators, and not if one of its ligands is their like. Any other bond to one counts as another species, and so as another step. Whether such a layer would form, or last at a process's temperature, isn't tested here. Each reactant and product is at its lowest found, in a cell of its own with the whole layer. But Ta(CH3)3Cl2* was sought by landing the free molecule, so a lower form may lie behind a barrier. A path may pass through such a form, and the values still count from the given one.", "the_layer_alone_in_rev-vdW-DF2": {"copies_by_their_bonds": {"H to 2 Al": 11, "H to 1 Al and 1 Ta": 6, "H to 1 Al": 3, "H to 2 Al and 1 Ta": 2, "H to 1 Ta": 2}, "copies_under_a_slab_atom": 1, "it_rebuilds_the_face": "It moves atoms of the slab by up to about 1.6 Å."}, "search": "The learned potential PET-MAD began 18 scans and 40 guesses with the bonds half made, tried tops in 160 further arrangements of the spectators, and refined the lowest. DFT tried 2 of its lowest paths, and a lower one may exist. Moves between sites, of the spectators too, are taken to be faster than the step.", "known_errors": ["Against 15 barriers of small molecules on Ru, Rh, Ir and NiAl, derived from measurements (three are those of functionals that match molecular beams, one of them RPBE), the mean absolute error was 0.41 eV (46% of the mean size) in rev-vdW-DF2, 0.50 (55%) in r²SCAN+rVV10, 0.35 (39%) in optB88-vdW and 0.16 (18%) in RPBE. On average rev-vdW-DF2 put the 7 from the gas 0.56 eV (77%) too low, the 5 splittings on the surface 0.29 eV (31%) too low and the 3 recombinations 0.28 eV (22%) too high. In rev-vdW-DF2, 29 differences between them of over 0.2 eV (0.87 on average) were 58% off, and 86% had the right sign. So rev-vdW-DF2 missed our pass mark (0.2 eV and 25%, with differences under 50% off and 85% right in sign). RPBE met it. Trends between faces are barely tested. No measured case had a halogen, a precursor or a large ligand, or was on Mo or a silicide.", "In all 26 whole reactions that were checked against tabulated enthalpies (of metal halides, carbonyls and RuO₄), all four methods put the way from the gaseous precursor to the film too far uphill, by a mean 1.6 to 1.9 eV a molecule (47% to 57% of the mean size). Their spread doesn't show this error, and how it's shared among the steps is unknown.", "That check is of clean faces. Among spectators only two values were checked, water's binding among O on Ru and CO's barrier to burning among O on Rh (with 0.44 of a layer, against the measured 0.5), and the mean absolute error was 0.18 eV (20% of the mean size) in rev-vdW-DF2, 0.33 (37%) in r²SCAN+rVV10, 0.18 (21%) in optB88-vdW and 0.27 (30%) in RPBE. These are too few for a pass.", "A lower arrangement may exist. A fragment that is no step's reactant has seldom had such a start.", "Of 161 random states and tops on covered faces, a search twice as long from another seed found one lower by over 0.1 eV for 29 (18%), by 1.12 eV at most, and only a higher one for 25. It found one for 1 of the 2 that had none.", "In 14 random cases with no spin in the narrower cells, VASP's r²SCAN+rVV10 gave the saddles' heights over their two ends within 0.008 eV of this program's on average (1.0% of their mean size), and 0.04 eV at worst."], "outcome": "The top is a saddle that was converged on DFT's forces, with a negative curvature along its mode. DFT relaxations from its two sides gave the structures before and after it. Those could stop at 0.05 eV/Å, so either may be a shelf and no true minimum.", "top_above_the_reactants_eV": {"covered": {"rev-vdW-DF2": 1.42, "r²SCAN+rVV10": 1.72, "optB88-vdW": 1.46, "RPBE": 1.74, "range": "0.32 eV, 20% of their mean size (0.30 eV without RPBE)"}, "clean": {"r²SCAN+rVV10": 0.67, "optB88-vdW": 0.69, "RPBE": 1.32}}, "top_above_the_free_molecule_eV": {"covered": {"rev-vdW-DF2": 0.74, "r²SCAN+rVV10": 0.81, "optB88-vdW": 0.69, "RPBE": 2.24, "range": "1.55 eV, 138% of their mean size (0.12 eV without RPBE)", "signs": "agree"}, "clean": {"r²SCAN+rVV10": 0.1, "optB88-vdW": 0.03, "RPBE": 1.51}}, "rates": {"about": "By transition-state theory, at kT/h over the highest in free energy of the top and the two sides, with no tunnelling, diffusion or count of equivalent paths. Where two fragments meet, a constant is per site, and is to be multiplied by both coverages. The adsorbate's atoms vibrate harmonically on a rigid slab, with imaginary modes and those under 50 cm⁻¹ raised to that, which understates the entropy of what is loosely bound. They leave out the layer's own vibrations and the entropy of its arrangements. The products apart have no energy here, so no rise to them is counted.", "°C": [200, 300, 400], "forward": {"rev-vdW-DF2_zero_point_change_to_the_top_eV": -0.13, "rev-vdW-DF2_prefactor_over_the_top_at_300_°C_per_s": "2.4e+11", "log10_rate_constant_per_s": {"rev-vdW-DF2": [-2.3, 0.0, 1.7], "r²SCAN+rVV10": [-5.6, -2.6, -0.5], "optB88-vdW": [-2.8, -0.3, 1.4], "RPBE": [-5.8, -2.8, -0.7], "range": [3.5, 2.8, 2.4], "range_without_RPBE": [3.3, 2.6, 2.2]}}, "from_the_gas": {"about": "Of an ideal gas that is trapped at every collision, and then either leaves or takes this step, on 15 sites a nm². It assumes a free way to where the path begins, which may be a ready hole in the layer, so the real chance may be orders of magnitude lower.", "collisions_per_site_and_s_at_10_Pa": [4700.0, 4300.0, 3900.0], "log10_chance_per_collision_if_the_way_in_is_free": {"rev-vdW-DF2": [-14.4, -13.1, -12.1], "r²SCAN+rVV10": [-15.1, -13.7, -12.6], "optB88-vdW": [-13.9, -12.7, -11.8], "RPBE": [-30.3, -26.2, -23.3], "range": [16.4, 13.5, 11.5], "range_without_RPBE": [1.2, 1.0, 0.8]}}}, "in_rev-vdW-DF2": {"apart": {"Ta(CH3)3Cl2*": "Cl to 1 Al; Ta to a spectator's H", "H*": "H to 1 Al"}, "along_the_path": {"before": {"eV_against_the_top_on_the_structures_mesh": -1.42, "parting_C10–H11_Å": 1.1, "bonded": "Ta to 1 Al; C to 1 Al; Cl to 1 Al; Ta to a spectator's H (×2)"}, "top": {"eV_against_the_top_on_the_structures_mesh": 0.0, "parting_C10–H11_Å": 1.63, "bonded": "Ta to 2 Al; C to 1 Al; Cl to 1 Al; Ta to a spectator's H (×2)"}, "after": {"eV_against_the_top_on_the_structures_mesh": -1.11, "parting_C10–H11_Å": 2.68, "bonded": "Ta to 1 Al; C to 2 Al; H to 1 Al and 1 Ta; Cl to 1 Al; Ta to a spectator's H (×2)"}}, "at_the_top": {"bonds_to_the_slab_Å": {"Ta1–Al(s)": [2.83, 3.35], "C10–Al(s)": [2.06], "Cl15–Al(s)": [2.3]}, "own_bonds_Å": {"Ta1–C2": 2.19, "Ta1–C6": 2.18, "Ta1–C10": 2.29, "Ta1–Cl14": 2.35, "Ta1–Cl15": 2.58}, "bader_charge_e": -1.04, "bader_charges_e": {"Ta1": 2.16, "C2": -0.39, "C6": -0.41, "C10": -0.99, "Cl14": -0.57, "Cl15": -0.73}, "work_function_eV": {"the_layer_alone": 4.42, "with_it": 4.72}, "wavenumbers_cm-1": "1217i 45 72 90 95 117 126 133 168 200 218 227 251 257 269 326 337 418 450 464 488 526 550 606 637 689 725 734 916 1076 1162 1177 1349 1367 1378 1381 1394 2880 2903 2917 2969 2986 3029 3036 3049", "to_the_nearest_spectators_Å": ["Ta1–H(l) 1.88", "Ta1–H(l) 1.93", "H12–H(l) 1.96"], "structure_Å": "Ta1 0.00 0.00 2.38; C2 0.20 -1.95 3.34; H3 0.24 -2.85 2.71; H4 1.11 -1.91 3.96; H5 -0.66 -2.05 4.03; C6 -2.08 0.62 2.58; H7 -2.03 1.71 2.76; H8 -2.42 0.16 3.52; H9 -2.82 0.43 1.80; C10 1.53 -0.92 0.94; H11 1.72 -1.26 -0.64; H12 1.27 -1.98 0.84; H13 2.41 -0.95 1.61; Cl14 0.37 0.86 4.53; Cl15 1.64 1.92 1.82; Al(s) -1.01 -0.86 -0.12; Al(s) 2.13 0.75 -0.09; H(l) -0.97 -1.36 1.51; H(l) -0.57 0.62 0.64; H(l) -0.07 -2.49 -0.51"}}, "notes": ["In RPBE the reactant lies above the free molecule at this structure, so barriers and rates from that state mean little there."], "notes_on_the_results": {"doubts": ["Ta(CH3)3Cl2*, with the layer, moves an atom of the slab by about 1.59 Å, so it doesn't simply lie on the face as that was cut.", "H*, with the layer, moves an atom of the slab by about 1.66 Å, so it doesn't simply lie on the face as that was cut.", "The top, with the layer, moves an atom of the slab by about 1.59 Å, so it doesn't simply lie on the face as that was cut."]}, "run_times": ["a search for a fragment's layers with the learned potential PET-MAD (117 atoms): 1,854 s on 16 vCPUs (AMD EPYC).", "anneals by molecular dynamics, and relaxations with a learned potential, and not DFT (108 atoms): 93 s on one shared H100.", "relaxations with a learned potential, and not DFT (108 atoms): 1 s on one shared H100.", "rev-vdW-DF2 relaxation of a slab in our DFT code, 5 runs (108 atoms): 49 to 196 s each on 16 vCPUs (AMD EPYC, Intel Xeon).", "rev-vdW-DF2 single point on a slab in our DFT code, with a search for lower electronic states, 4 runs (108 to 123 atoms): 101 to 698 s each on 16 vCPUs (AMD EPYC, Intel Xeon).", "a search for a fragment's poses with the learned potential PET-MAD (99 atoms): 643 s on 16 vCPUs (AMD EPYC).", "a search for a step's saddles with the learned potential PET-MAD, 2 runs (99 to 123 atoms): 1,240 to 2,911 s each on 16 vCPUs (AMD EPYC, Intel Xeon).", "a search for a fragment's poses among spectators with the learned potential PET-MAD (123 atoms): 1,368 s on 16 vCPUs (Intel Xeon).", "rev-vdW-DF2 search for a saddle and its ends in our DFT code, with the learned potential PET-MAD choosing the steps (123 atoms): 4,047 s on 16 vCPUs (Intel Xeon).", "r²SCAN+rVV10 single point on a slab in our DFT code, with a search for lower electronic states, 2 runs (108 to 123 atoms): 246 to 330 s each on 16 vCPUs (Intel Xeon).", "optB88-vdW single point on a slab in our DFT code, with a search for lower electronic states, 2 runs (108 to 123 atoms): 84 to 209 s each on 16 vCPUs (AMD EPYC, Intel Xeon).", "RPBE single point on a slab in our DFT code, with a search for lower electronic states, 2 runs (108 to 123 atoms): 35 to 52 s each on 16 vCPUs (AMD EPYC, Intel Xeon).", "rev-vdW-DF2 force constants of an adsorbate by finite differences in our DFT code, 3 runs (123 atoms): 648 to 1,304 s each on 16 vCPUs (Intel Xeon)."]}